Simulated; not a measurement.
{"formula": "TmCuS2", "space_group": "Pnma", "property": "band gap under pressure", "method": {"name": "r²SCAN, from cells of slightly less and more volume with the shape and atoms relaxed, at 0 K", "program": "our DFT code", "known_error": "In our tests of r²SCAN on nine mostly stiff crystals without moments, the gap's dE/d ln V was on average 1.0 eV from the measured one and its dE/dP 7 meV per GPa, though a soft crystal's error per GPa can be many times that; none of those tests used our PAW files with 4f in the core."}, "notes": ["With 4f held in the core, the band edges are those of the other electrons, and the real crystal may have a 4f level between them.", "The remaining notes are on the crystal's structure and ground state.", "Tm is calculated as trivalent, with its 4f electrons held in the core, so their moment and levels are left out. Its PAW file is pslibrary's, regenerated with an added f projector that was set by agreement with VASP.", "Tm's empty 4f level may really lie below the conduction band, and narrow the gap.", "r²SCAN puts Cu's and Ag's filled d levels too high, so such a compound's gap is typically 0.6 to 1.1 eV too narrow, and can close."], "caution": "Some of these results are doubtful; see the notes after them.", "values": {"gap_slope_with_pressure_meV_per_GPa": -18.2, "gap_slope_with_log_volume_eV": 1.48, "least_direct_gap_slope_with_log_volume_eV": 0.71, "hydrostatic_bulk_modulus_GPa": 81.1}, "structure": {"cell": {"a": 13.209, "b": 3.896, "c": 6.201}, "sites": [["Tm", "4c", 0.1341, 0.25, -0.0004], ["Cu", "4c", 0.455, 0.25, 0.1201], ["S", "4c", 0.2948, 0.25, 0.2607], ["S", "4c", 0.4601, 0.25, 0.7425]], "relaxed_in": "r²SCAN", "starting_structure": "a measured one from the Crystallography Open Database"}, "ground_state": {"method": "r²SCAN", "program": "our DFT code", "energy_above_hull_meV_per_atom": 0, "band_gap_eV": 1.94, "magnetic_order_without_4f_moments": "none"}, "notes_on_the_results": {"notes": ["With 2% less and more volume (steps of 0.02 in ln V), and the shape and atoms relaxed, the pressure changes by +1.69 and −1.56 GPa, which is a bulk modulus of 81.1 GPa. Each 1% of volume changes a by 0.39%, b by 0.34% and c by 0.27%.", "The r²SCAN gap changes by −31 meV when squeezed and by +28 meV when stretched, so dE/d ln V is 1.48 eV and dE/dP is −18.2 meV per GPa.", "The least direct gap changes by −15 meV when squeezed and by +14 meV when stretched, so its dE/d ln V is 0.71 eV and its dE/dP is −8.8 meV per GPa.", "A slope of under 1 eV in the volume is within the method's error, so even its sign is unsure."]}, "run_times": {"this_property": ["Our DFT code, r²SCAN relaxation in a fixed cell, 6 runs (16 atoms, 112 k-points): from 14 s (2 steps) to 25 s (5 steps) on 16 vCPUs (AMD EPYC), summing to 2.0 min.", "Our DFT code, r²SCAN single point with band energies, 3 runs (16 atoms, 30 k-points, bands at 23 k-points): 19 s each on 4 vCPUs (AMD EPYC), summing to 57 s.", "Together these used 37 vCPU-minutes."]}}